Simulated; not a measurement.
{"formula": "Cs2CaF4", "space_group": "I4/mmm", "property": "lattice thermal conductivity", "of": {"temperature_K": 600}, "method": {"name": "the phonons' Boltzmann equation with three-phonon, four-phonon and isotope scattering, and wave-like tunnelling between branches, on forces from r²SCAN", "program": "The DFT code, phono3py 4.13 and FourPhonon 1.3, with our own scripts for the force constants", "known_error": "In our tests near 300 K, some in PBEsol, crystals that were too anharmonic for this method or had imaginary modes came out at 0.3 to 4 times the measured value."}, "notes": ["The crystal is taken as perfectly ordered, and any mixing of its elements on one kind of site, as in a solid solution, would usually lower the conductivity, and greatly if their masses differ widely.", "An element's sites are numbered in the order in which the structure lists them.", "Wavevectors q are in the reciprocal axes of the conventional cell.", "The remaining notes are on the crystal's structure and ground state.", "The gap of a halide in r²SCAN is typically 25 to 35% too narrow, by our tests."], "caution": "Some of these results are doubtful; see the notes after them.", "values": {"conductivity_W_per_m_K": null}, "structure": {"cell": {"a": 4.491, "c": 14.869}, "sites": [["Cs", "4e", 0, 0, 0.3508], ["Ca", "2a", 0, 0, 0], ["F", "4c", 0, 0.5, 0], ["F", "4e", 0, 0, 0.1513]], "relaxed_in": "r²SCAN", "starting_structure": "a calculated one from the Materials Project"}, "ground_state": {"method": "r²SCAN", "program": "dft", "energy_above_hull_meV_per_atom": 0, "magnetic_order": "none"}, "notes_on_the_results": {"notes": ["The conductivity isn't settled, since in displacements as large as thermal motion's at 600 K the cubic forces are 37.3% of the harmonic ones, and we trust force constants of the lattice at rest only up to 30%. The fitted force constants give no imaginary phonon.", "Its phonons' widths are on average 24.0% of their frequencies, counting none as over 100%, where we trust this perturbation theory only up to 8%. Without four-phonon scattering, whose calculated rates are unsure once they are so high, the mean width would be 11.8%. The solution itself came to 0.83 W/(m K), as a mean over directions. That and the figures below may be far off, and count as no values. In our tests, crystals that were too anharmonic mostly came out at 0.4 to 0.9 times their measured conductivities, but CuI at 4 times. The force constants were fitted to the forces in 98 randomly displaced supercells, with Born charges found by perturbation theory with r²SCAN.", "By direction, the solution came to 0.96 W/(m K) in the plane of a and b, and 0.58 along c.", "The heat capacity is 1.90 MJ/(m³ K). In displacements as large as classical thermal motion's, the cubic forces are 37% of the harmonic ones. The strongest bonds set that figure, which says little of a loosely held atom. Over all the modes, most of which carry little heat, the phonons' widths are on average 24.0% of their frequencies, and would be 11.8% without four-phonon scattering. Four-phonon collisions make 29% of the scattering of those that carry the heat.", "Half of the heat is carried by phonons below 112 cm⁻¹, and nine tenths below 270, in a spectrum that reaches 446. Half is carried by free paths of over 1.9 nm, in modes that hold 2.5% of the heat capacity. Half is carried by phonons that are faster than 2.4 km/s, and half by those that live longer than 0.50 ps. These medians follow whichever modes still carry the heat, so more scattering can raise them.", "By frequency, in steps of 50 cm⁻¹ from zero, the shares of the heat are 43, 6, 3, 10, 23, 9 and 3%, with 3% above 350. By branch, counted from the lowest at each wavevector, the first 6 carry 18, 14, 12, 1, 3 and 1%, and the other 15 together 52%.", "These are the 8 modes with the largest shares of the heat on this mesh of 1,690 wavevectors, each with its number of equivalent wavevectors, its frequency, speed and lifetime, and their joint share: branch 3 at q = (1/13, 0, 1/5), ×8, 26 cm⁻¹, 3.5 km/s, 7.5 ps, 3.2%; branch 3 at q = (1/13, 0, 0), ×4, 23 cm⁻¹, 3.7 km/s, 7.8 ps, 2.5%; branch 1 at q = (1/13, 0, 0), ×4, 9 cm⁻¹, 1.6 km/s, 37 ps, 2.2%; branch 2 at q = (0, 0, 1/5), ×2, 7 cm⁻¹, 1.5 km/s, 110 ps, 2.0%; branch 1 at q = (0, 0, 1/5), ×2, 7 cm⁻¹, 1.5 km/s, 110 ps, 2.0%; branch 1 at q = (1/13, 0, 1/5), ×8, 13 cm⁻¹, 1.9 km/s, 12 ps, 1.5%; branch 2 at q = (1/13, 0, 1/5), ×8, 17 cm⁻¹, 2.4 km/s, 7.3 ps, 1.5%; branch 2 at q = (1/13, 1/13, 1/5), ×8, 21 cm⁻¹, 2.2 km/s, 8.5 ps, 1.3%. The modes nearest Γ also stand for the longer waves that the mesh misses, so their shares, and those of the lowest frequencies, depend on the mesh. The four-phonon rates are sampled at random, so the lifetime and share of a mode that is scattered mostly that way can be far off.", "It would be 34% higher without four-phonon scattering, the same with one isotope of each element, and 1% lower by relaxation times, which treat every collision as resisting the flow. Tunnelling between modes gives 31% of it, or 0.26 W/(m K), which is left out of the shares of the heat above. Our own correction for the longest sound waves, which phono3py's mesh samples poorly, gives 6% of the conductivity. In grains of 100 nm, whose walls scatter every phonon, it is 0.78 W/(m K), or 94% as much. That includes 0.26 W/(m K) of tunnelling, which was calculated again with the walls' scattering added to the modes' widths. Of the heat in those grains, tunnelling aside, half is carried below 172 cm⁻¹ and nine tenths below 272, and the lowest three branches carry 39%. With tunnelling, the conductivity within such a grain is 0.92 W/(m K) along a, 0.92 along b and 0.51 along c. Tunnelling isn't calculated again for the mean values without four-phonon scattering and with one isotope of each element, but is held at 0.26 W/(m K).", "By the fitted force constants, the lowest optical mode at Γ is 54 cm⁻¹, moving the atoms mostly perpendicular to c, with 99% of its kinetic energy on Cs; and the lowest mode of the waves that double the cell, at the zone-boundary point q = (0, 0, 1), is 24 cm⁻¹, moving the atoms mostly perpendicular to c, with 67% of its kinetic energy on Cs, 21% on F (12% on F1) and 12% on Ca. Under 40 cm⁻¹ the fit can be off by tens of cm⁻¹, and can hide a weak instability. A mode can be low because its atoms are heavy, so these shares needn't show which atom is held most loosely.", "At 600 K its phonons are strongly damped. Heat then also shifts their frequencies, which is left out, and can change the value by a third or more.", "A separate calculation of its harmonic spectrum, by frozen waves, found no imaginary mode at its own wavevectors."]}, "run_times": {"this_property": ["Drawing of randomly displaced supercells: 1 s on 4 vCPUs (Intel Xeon).", "r²SCAN single point, 100 runs: from 6 s (21 atoms, 2×2×2 k-mesh) to 25 s (35 atoms, 2×2×2 k-mesh) on 4 vCPUs (AMD EPYC), summing to 22 min.", "r²SCAN single point, 2 runs (35 atoms, 12 k-points): 10 to 12 s each on 16 vCPUs (AMD EPYC).", "r²SCAN DFPT permittivity and Born charges with their ground state (7 atoms, 75 k-points, further k-points of its own for the field's response): 15 s on 4 vCPUs (AMD EPYC).", "phono3py and FourPhonon, phonon Boltzmann transport with three-phonon scattering and randomly sampled four-phonon processes, after a fit of force constants to given forces (7 atoms, 1,690 three-phonon q-points): 3.5 min on 16 vCPUs (AMD EPYC).", "Together these used 2.5 vCPU-hours."]}}